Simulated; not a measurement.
{"formula": "C12H14N2O3S", "space_group": "P-1", "property": "band gap", "method": {"name": "HSE06, without phonons or spin–orbit coupling, but for the values that name the coupling", "program": "dft", "known_error": ""}, "notes": ["Coordinates of k are in the reciprocal axes of the conventional cell."], "caution": "The crystal's structure or ground state is in some doubt; see the notes after the results.", "values": {"band_gap_eV": 3.33, "gap_type": "direct", "valence_top_at": "Γ", "conduction_bottom_at": "Γ", "least_direct_gap_eV": 3.33, "band_gap_with_spin_orbit_eV": 3.33}, "structure": {"cell": {"a": 7.119, "b": 8.721, "c": 10.902, "alpha": 75.63, "beta": 75.65, "gamma": 64.82}, "sites": [["C", "2i", -0.0154, 0.3038, 0.4459], ["C", "2i", 0.0623, 0.3122, 0.2124], ["C", "2i", 0.1523, 0.2153, 0.5332], ["C", "2i", 0.168, 0.0465, 0.1234], ["C", "2i", 0.2213, 0.7083, 0.4808], ["C", "2i", 0.2739, 0.8047, 0.0103], ["C", "2i", 0.2557, 0.9726, 0.0029], ["C", "2i", 0.3591, 0.7243, 0.903], ["C", "2i", 0.3271, 0.0579, 0.8867], ["C", "2i", 0.4278, 0.8108, 0.7872], ["C", "2i", 0.4131, -0.0229, 0.7794], ["C", "2i", 0.5067, 0.5962, 0.3202], ["H", "2i", -0.04, 0.4391, 0.4153], ["H", "2i", 0.1204, 0.2941, 0.0254], ["H", "2i", 0.0719, 0.1004, 0.3397], ["H", "2i", 0.0948, 0.2679, 0.6226], ["H", "2i", 0.189, 0.0777, 0.556], ["H", "2i", 0.2187, 0.7392, 0.1007], ["H", "2i", 0.2952, 0.2367, 0.4856], ["H", "2i", 0.3706, 0.5943, 0.9107], ["H", "2i", 0.3203, 0.1863, 0.879], ["H", "2i", 0.4948, 0.7484, 0.703], ["H", "2i", 0.472, 0.043, 0.6903], ["H", "2i", 0.4628, 0.6904, 0.2348], ["H", "2i", 0.4041, 0.3688, 0.6316], ["H", "2i", 0.4038, 0.5317, 0.7041], ["O", "2i", 0.1415, 0.9565, 0.2271], ["O", "2i", 0.3177, 0.59, 0.4041], ["O", "2i", 0.2871, 0.8115, 0.4898], ["N", "2i", 0.0459, 0.227, 0.3314], ["N", "2i", 0.1228, 0.2192, 0.1135], ["S", "2i", -0.0217, 0.4782, 0.8253]], "relaxed_in": "r²SCAN+rVV10", "starting_structure": "a measured one from the Crystallography Open Database"}, "ground_state": {"method": "r²SCAN+rVV10", "program": "dft", "energy_above_hull_meV_per_atom": 180, "band_gap_eV": 2.48, "magnetic_order": "none"}, "notes_on_the_results": {"notes": ["The valence bands are as high at the zone-boundary point k = (0, 0.5, 0), to within 0.01 eV.", "Spin–orbit coupling doesn't change the gap in r²SCAN on this structure, and so is taken not to change HSE06's.", "The remaining notes are on the crystal's structure and ground state.", "The crystal's relaxation moved far from the starting structure.", "Its volume ends 8% smaller than in the measured structure from which it began. The calculation leaves out thermal and zero-point expansion."]}, "run_times": {"this_property": ["HSE06 single point with band energies (64 atoms, 18 k-points, bands at 6 k-points): 45 s on 32 vCPUs (Intel Xeon).", "r²SCAN single point, 2 runs (64 atoms): 8 s (18 k-points) and 26 s (80 k-points) on 16 vCPUs (Intel Xeon).", "r²SCAN single point with band energies, 2 runs (64 atoms, 18 k-points): 17 s (bands at 29 k-points) and 50 s (bands at 88 k-points) on 16 vCPUs (Intel Xeon).", "r²SCAN+SOC single point with band energies (64 atoms, 18 k-points, with a search for the band edges over many further k-points): 24 s on 16 vCPUs (Intel Xeon).", "Together these used 57 vCPU-minutes.", "Of these, the runs added for a study of the band edges with spin–orbit coupling (methods run: r²SCAN, r²SCAN+SOC) used 33 vCPU-minutes.", "A calculation may also rest on runs that weren't added for it."]}}